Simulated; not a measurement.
{"formula": "Na2H4TeO6", "space_group": "C2/c", "property": "band gap under pressure", "method": {"name": "r²SCAN+rVV10, from cells of slightly less and more volume with the shape and atoms relaxed, at 0 K", "program": "dft", "known_error": "In our tests of r²SCAN on nine mostly stiff crystals without moments, the gap's dE/d ln V was on average 1.0 eV from the measured one and its dE/dP 7 meV per GPa, though a soft crystal's error per GPa can be many times that."}, "notes": ["Its molecules, chains or layers are only weakly bound to one another, so the modulus, and any slope per GPa, is rough.", "The slopes leave out spin–orbit coupling, which can change them.", "The remaining notes are on the crystal's structure and ground state.", "The gap in r²SCAN+rVV10 is typically 20 to 30% too narrow, by our tests."], "structure": {"cell": {"a": 5.781, "b": 10.113, "c": 8.969, "beta": 94.61}, "sites": [["Na", "4e", 0, 0.1374, 0.25], ["Na", "4e", 0, 0.7987, 0.25], ["H", "8f", 0.0555, 0.3474, 0.0263], ["H", "8f", 0.2399, 0.0525, 0.5239], ["Te", "4e", 0, 0.4781, 0.25], ["O", "8f", 0.1202, 0.3321, 0.1308], ["O", "8f", 0.1263, 0.3954, 0.6275], ["O", "8f", 0.202, 0.0345, 0.6286]], "relaxed_in": "r²SCAN+rVV10", "starting_structure": "a calculated one from the Open Quantum Materials Database"}, "values": {"gap_slope_with_pressure_meV_per_GPa": 59.9, "gap_slope_with_log_volume_eV": -2.66, "least_direct_gap_slope_with_log_volume_eV": -2.63, "hydrostatic_bulk_modulus_GPa": 44.3}, "ground_state": {"method": "r²SCAN+rVV10", "program": "dft", "energy_above_hull_meV_per_atom": 0, "band_gap_eV": 3.7, "band_gap_with_spin_orbit_eV": 3.7, "magnetic_order": "none"}, "notes_on_the_results": {"notes": ["With 2% less and more volume (steps of 0.02 in ln V), and the shape and atoms relaxed, the pressure changes by +0.93 and −0.84 GPa, which is a bulk modulus of 44.3 GPa. Each 1% of volume changes a by 0.34%, b by 0.35% and c by 0.31%, and the angles too.", "The r²SCAN+rVV10 gap changes by +53 meV when squeezed and by −53 meV when stretched, so dE/d ln V is −2.66 eV and dE/dP is 59.9 meV per GPa.", "The least direct gap changes by +53 meV when squeezed and by −53 meV when stretched, so its dE/d ln V is −2.63 eV and its dE/dP is 59.4 meV per GPa."]}, "run_times": {"this_property": ["r²SCAN+rVV10 relaxation in a fixed cell, 7 runs (26 atoms, 180 k-points): from 14 s (1 step) to 1.7 min (6 steps) on 16 vCPUs, summing to 4.0 min.", "r²SCAN+rVV10 single point with band energies, 3 runs (26 atoms, bands at 62 k-points): from 5 s to 7 s (both of those: 40 k-points) on 16 vCPUs, summing to 19 s.", "Together these used 69 vCPU-minutes."]}}